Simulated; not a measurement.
{"formula": "TmNi4In", "space_group": "F-43m", "property": "Bader charges", "method": {"name": "r²SCAN, with Bader's analysis of the density", "program": "our DFT code", "known_error": "In our tests on ten compounds of lanthanides with 4f in the core, our DFT code's charge on the lanthanide was 0.03 to 0.08 e higher than VASP's, and no other element's differed by more."}, "notes": ["A Bader charge is not an oxidation state: in a salt it's usually smaller, and in an alloy it also counts how the atoms share the space.", "Our own script averages the atoms' charges, and gives any maximum of the density on a bond between two like atoms of a non-metal or metalloid to those atoms.", "Electrons between the atoms, as in an electride, count as an atom's unless the density has a maximum there.", "The remaining notes are on the crystal's structure and ground state.", "Tm is calculated as trivalent, with its 4f electrons held in the core, so their moment and levels are left out. Its PAW file is pslibrary's, regenerated with an added f projector that was set by agreement with VASP."], "values": {"mean_charges_e": {"Tm": 1.51, "Ni": -0.44, "In": 0.26}, "mean_basin_volumes_Å3": {"Tm": 13.6, "Ni": 13.2, "In": 17.1}}, "structure": {"cell": {"a": 6.934}, "sites": [["Tm", "4a", 0, 0, 0], ["Ni", "16e", 0.6241, 0.6241, 0.6241], ["In", "4c", 0.25, 0.25, 0.25]], "relaxed_in": "r²SCAN", "starting_structure": "a measured one from the Crystallography Open Database"}, "ground_state": {"method": "r²SCAN", "program": "our DFT code", "energy_above_hull_meV_per_atom": 0, "magnetic_order_without_4f_moments": "none"}, "run_times": {"this_property": ["Our DFT code, r²SCAN single point with Bader charges (6 atoms, 1,024 k-points): 12 s on 4 vCPUs (AMD EPYC)."]}}